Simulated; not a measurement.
{"formula": "Cs2MoBr5Cl", "space_group": "Fmm2", "property": "electric field gradients and quadrupole couplings", "method": {"name": "r²SCAN+U+rVV10 (U = 2.7 eV on Mo)", "program": "dft", "known_error": "In our tests on 74 crystals, none a known magnet or with a U, 83 quadrupole couplings lay typically 10% from the measured ones, but small ones can be far off, and in four salts with nearly degenerate d orbitals Fe's Mössbauer splittings were mostly 1.6 to 3 times too large."}, "notes": ["The gradients are for atoms at rest. Vzz is the tensor's principal value of largest size. A coupling is the size of eQVzz/h, for the isotope's tabulated quadrupole moment Q (Stone, IAEA, INDC(NDS)-0833, 2021). A site's number counts its element's sites in the structure's order.", "The gradients are those of the magnetic state, whose order, uneven filling of the orbitals or slight distortion can give a site a gradient or an asymmetry that the structure's symmetry forbids. Where it makes a site's atoms differ, the largest is given. An NQR line leaves out the hyperfine field of that order, which would split it.", "The remaining notes are on the crystal's structure and ground state.", "r²SCAN+U+rVV10 can choose the wrong magnetic order, or give one to a crystal that really has none.", "With a U, an order of the d orbitals can distort a crystal far more than it really does."], "caution": "The crystal's structure or ground state is in some doubt; see the notes after the results.", "values": {"sites": {"Cs": {"Vzz_1e21_V_per_m2": 2.56, "asymmetry": 0.2, "isotope": "133Cs", "quadrupole_coupling_size_MHz": 0.212, "highest_NQR_line_MHz": 0.045}, "Mo": {"Vzz_1e21_V_per_m2": -14.0, "asymmetry": 0.17, "isotope": "95Mo", "quadrupole_coupling_size_MHz": 7.43, "highest_NQR_line_MHz": 2.22}, "Br1": {"Vzz_1e21_V_per_m2": 24.8, "asymmetry": 0.48, "isotope": "79Br", "quadrupole_coupling_size_MHz": 185, "highest_NQR_line_MHz": 96.1}, "Br2": {"Vzz_1e21_V_per_m2": 27.6, "asymmetry": 0.01, "isotope": "79Br", "quadrupole_coupling_size_MHz": 206, "highest_NQR_line_MHz": 103}, "Br3": {"Vzz_1e21_V_per_m2": 25.5, "asymmetry": 0.48, "isotope": "79Br", "quadrupole_coupling_size_MHz": 190, "highest_NQR_line_MHz": 98.7}, "Cl": {"Vzz_1e21_V_per_m2": 11.1, "asymmetry": 0.6, "Vzz_axis": "along c (towards a neighbouring Mo)", "isotope": "35Cl", "quadrupole_coupling_size_MHz": 21.9, "highest_NQR_line_MHz": 11.6}}}, "structure": {"cell": {"a": 10.438, "b": 10.919, "c": 10.472}, "sites": [["Cs", "8b", 0.25, 0.25, 0], ["Mo", "4a", 0, 0, 0.2486], ["Br", "4a", 0, 0, 0.4918], ["Br", "8c", 0, 0.2378, 0.2494], ["Br", "8d", 0.2439, 0, 0.2508], ["Cl", "4a", 0, 0, 0.021]], "relaxed_in": "r²SCAN+U+rVV10 (U = 2.7 eV on Mo)", "starting_structure": "a calculated one from the Alexandria database"}, "ground_state": {"method": "r²SCAN+U+rVV10", "program": "dft", "energy_above_hull_meV_per_atom": 2, "magnetic_order": "antiferromagnetic"}, "notes_on_the_results": {"notes": ["By Löwdin's projections, Cl's p orbital along the axis of Vzz holds 1.68 electrons, and the two across it 1.84 each on average. These counts move charge from anions to cations, so they compare only between sites with like neighbours, and to about 0.03 electron. In our tests an imbalance of under 0.2 electron followed the gradient poorly.", "The remaining notes are on the crystal's structure and ground state.", "The crystal's relaxation began in space group I4mm with 9 atoms in the primitive cell, and didn't keep that symmetry.", "The electrons with a U may settle in several states, and this is the lowest that a search found in this cell.", "The gap in r²SCAN+U+rVV10 may be too narrow, but a U on Mo or W can also open a gap in a crystal that is really a metal."]}, "run_times": {"this_property": ["r²SCAN+U+rVV10 single point with electric field gradients (18 atoms, 64 k-points, spin-polarised): 84 s on 16 vCPUs (Intel Xeon).", "r²SCAN+U+rVV10 single point (18 atoms, 64 k-points, spin-polarised): 93 s on 16 vCPUs (Intel Xeon).", "Together these used 47 vCPU-minutes."]}}